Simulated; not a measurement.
{"formula": "Nb2SnC", "space_group": "P6_3/mmc", "property": "the elastic constants, and the bulk, shear and Young's moduli", "method": {"name": "small strains, starting from the crystal as relaxed in optB86b-vdW", "program": "VASP 6.6.1", "run_in": "optB86b-vdW", "as_run": ["VASP strained the relaxed crystal, in optB86b-vdW."], "in_general": "The cell is strained slightly along each independent direction, its atoms are relaxed, and the elastic constants are read from the stresses, in the ground state's own method and magnetic order. The moduli are Hill's means for a dense polycrystal at 0 K. They say how a perfect crystal gives at first, and nothing of when it yields or breaks. Our DFT code, VASP or ABINIT gives the forces and stresses, and our own scripts fit the constants to them. Outside our DFT code they also relax the atoms, and they correct VASP's stress for its cutoff."}, "notes": ["VASP strained the relaxed crystal, in optB86b-vdW."], "structure": {"cell": {"a": 3.255, "c": 13.784}, "sites": [["Nb", "4f", "1/3", "2/3", 0.5828], ["Sn", "2c", "1/3", "2/3", 0.25], ["C", "2a", 0, 0, 0]], "relaxed_in": "optB86b-vdW", "starting_structure": "a calculated one from the Materials Project"}, "values": {"bulk_modulus_in_GPa": 169, "shear_modulus_in_GPa": 85, "Young's_modulus_in_GPa": 217}, "notes_on_the_results": {"notes": ["Elastic constants in GPa (atoms relaxed under strains of about 2%, x along a and y in the plane of a and b): C₁₁ = 263, C₁₂ = 103, C₁₃ = 133, C₃₃ = 264, C₄₄ = 106.", "A polycrystal, by Hill's mean: bulk modulus 169 GPa, shear modulus 84.5 GPa, Young's modulus 217 GPa, Poisson's ratio 0.29."]}, "run_times": {"this_calculation": ["The learned potential PET-OMat, finite-difference Hessian to precondition DFT's relaxation, 4 runs (8 atoms): 9 to 10 s each on 4 vCPUs (AMD EPYC), summing to 38 s.", "VASP, optB86b-vdW relaxation in a fixed cell for the elastic constants, 4 runs (8 atoms, 2,205 k-points): from 6.0 min (2 steps) to 39 min (3 steps) on 16 vCPUs, summing to 85 min.", "Together these used 23 vCPU-hours."]}}